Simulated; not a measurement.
{"formula": "C7H12O10SZn", "space_group": "Cc", "property": "band gap", "method": {"name": "HSE06, without phonons or spin–orbit coupling, but for the values that name the coupling", "program": "dft", "known_error": "In our tests on crystals other than halides to which it gave 4 to 6 eV, HSE06 missed 14 measured band gaps by 0.4 eV on average, nearly always too narrow, and 28 edges of absorption by as much, either way."}, "values": {"band_gap_eV": 4.29, "gap_type": "direct", "valence_top_at": "Γ", "conduction_bottom_at": "Γ", "least_direct_gap_eV": 4.29, "band_gap_with_spin_orbit_eV": 4.29}, "structure": {"cell": {"a": 10.362, "b": 16.147, "c": 6.982, "beta": 94.62}, "sites": [["Zn", "4a", -0.0032, 0.1059, -0.0024], ["H", "4a", 0.0701, 0.392, 0.0202], ["H", "4a", 0.1013, 0.2476, 0.1181], ["H", "4a", 0.1018, 0.2501, 0.8906], ["H", "4a", 0.1604, 0.4686, 0.5793], ["H", "4a", 0.2544, 0.1365, 0.3063], ["H", "4a", 0.2805, 0.3306, 0.3217], ["H", "4a", 0.2949, 0.1383, 0.8708], ["H", "4a", 0.2904, 0.3446, 0.7], ["H", "4a", 0.3916, 0.4561, 0.8938], ["H", "4a", 0.3964, 0.3103, 0.2004], ["H", "4a", 0.4164, 0.3214, 0.8214], ["H", "4a", 0.4571, 0.4608, 0.1028], ["C", "4a", 0.0113, 0.4462, 0.9866], ["C", "4a", 0.0609, 0.4756, 0.5201], ["C", "4a", 0.1706, 0.0022, 0.2787], ["C", "4a", 0.3049, 0.0059, 0.8651], ["C", "4a", 0.3562, 0.0848, 0.9015], ["C", "4a", 0.3839, 0.0644, 0.4063], ["C", "4a", 0.4829, 0.0938, 0.976], ["O", "4a", 0.0975, 0.0607, 0.7649], ["O", "4a", 0.102, 0.2137, 0.0023], ["O", "4a", 0.1293, 0.2927, 0.3434], ["O", "4a", 0.133, 0.309, 0.6883], ["O", "4a", 0.1346, 0.0737, 0.2183], ["O", "4a", 0.3421, 0.1416, 0.3735], ["O", "4a", 0.3642, 0.3516, 0.2872], ["O", "4a", 0.3805, 0.3626, 0.7281], ["O", "4a", 0.4034, 0.4924, 0.006], ["O", "4a", 0.4448, 0.2523, 0.0081], ["S", "4a", 0.051, 0.3075, 0.5068]], "relaxed_in": "r²SCAN+rVV10", "starting_structure": "a measured one from the Crystallography Open Database"}, "ground_state": {"method": "r²SCAN+rVV10", "program": "dft", "energy_above_hull_meV_per_atom": 108, "band_gap_eV": 3.5, "magnetic_order": "none"}, "notes_on_the_results": {"notes": ["Spin–orbit coupling doesn't change the gap in r²SCAN on this structure, and so is taken not to change HSE06's."]}, "run_times": {"this_property": ["HSE06 single point with band energies (62 atoms, 12 k-points, bands at 4 k-points): 55 s on 16 vCPUs (AMD EPYC).", "r²SCAN single point, 2 runs (62 atoms): 13 s (24 k-points) and 24 s (72 k-points) on 16 vCPUs (AMD EPYC).", "r²SCAN single point with band energies, 2 runs (62 atoms, 24 k-points): 22 s (bands at 19 k-points) and 45 s (bands at 60 k-points) on 16 vCPUs (AMD EPYC).", "r²SCAN+SOC single point with band energies (62 atoms, 24 k-points, with a search for the band edges over many further k-points): 2.3 min on 16 vCPUs (AMD EPYC).", "Together these used 79 vCPU-minutes.", "Of these, the runs added for a study of the band edges with spin–orbit coupling (methods run: r²SCAN, r²SCAN+SOC) used 64 vCPU-minutes.", "A calculation may also rest on runs that weren't added for it."]}}